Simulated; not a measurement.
{"formula": "RbClO4", "space_group": "Pnma", "property": "electric field gradients and quadrupole couplings", "method": {"name": "r²SCAN", "program": "dft", "known_error": "In our tests on 74 crystals, 83 quadrupole couplings of various elements lay typically 10% from the measured ones, and within 25% four times in five, though small ones can be far off."}, "notes": ["The gradients are for atoms at rest. Vzz is the tensor's principal value of largest size. A coupling is the size of eQVzz/h, for the isotope's tabulated quadrupole moment Q (Stone, IAEA, INDC(NDS)-0833, 2021). A site's number counts its element's sites in the structure's order.", "The remaining notes are on the crystal's structure and ground state.", "The gap in r²SCAN is typically 20 to 30% too narrow, by our tests."], "caution": "Some of these results are doubtful; see the notes after them.", "values": {"sites": {"Rb": {"Vzz_1e21_V_per_m2": -1.75, "asymmetry": 0.27, "isotope": "87Rb", "quadrupole_coupling_size_MHz": 5.65, "highest_NQR_line_MHz": 2.86}, "Cl": {"Vzz_1e21_V_per_m2": 0.21, "asymmetry": 0.93, "Vzz_axis": "along b", "isotope": "35Cl", "quadrupole_coupling_size_MHz": 0.421, "highest_NQR_line_MHz": 0.239}, "O1": {"Vzz_1e21_V_per_m2": 19.7, "asymmetry": 0.01, "isotope": "17O", "quadrupole_coupling_size_MHz": 12.2, "highest_NQR_line_MHz": 3.65}, "O2": {"Vzz_1e21_V_per_m2": 19.5, "asymmetry": 0.0, "isotope": "17O", "quadrupole_coupling_size_MHz": 12.0, "highest_NQR_line_MHz": 3.61}, "O3": {"Vzz_1e21_V_per_m2": 19.7, "asymmetry": 0.01, "isotope": "17O", "quadrupole_coupling_size_MHz": 12.2, "highest_NQR_line_MHz": 3.67}}}, "structure": {"cell": {"a": 9.263, "b": 5.772, "c": 7.482}, "sites": [["Rb", "4c", 0.182, 0.25, 0.1608], ["Cl", "4c", 0.0685, 0.25, 0.6901], ["O", "4c", 0.1859, 0.25, 0.5623], ["O", "4c", 0.4312, 0.25, 0.9005], ["O", "8d", 0.0799, 0.0455, 0.8028]], "relaxed_in": "r²SCAN", "starting_structure": "a measured one from the Crystallography Open Database"}, "measured": ["The measured quadrupole coupling of its Rb atoms is 3.3 MHz, for ⁸⁷Rb, by nuclear magnetic resonance, on a single crystal (quoted by Bräuniger, Molecules, 2024).", "The measured asymmetry of the field gradient of its Rb atoms is 0.21, by nuclear magnetic resonance, on a single crystal (quoted by Bräuniger, Molecules, 2024)."], "ground_state": {"method": "r²SCAN", "program": "dft", "energy_above_hull_meV_per_atom": 19, "magnetic_order": "none"}, "notes_on_the_results": {"notes": ["By Löwdin's projections, Cl's p orbital along the axis of Vzz holds 1.01 electrons, and the two across it 1.00 each on average. These counts move charge from anions to cations, so they compare only between sites with like neighbours, and to about 0.03 electron. In our tests an imbalance of under 0.2 electron followed the gradient poorly.", "Where the asymmetry is near 1, Vzz's sign and axis say little."]}, "run_times": {"this_property": ["r²SCAN single point with electric field gradients (24 atoms, 96 k-points): 26 s on 4 vCPUs (AMD EPYC).", "r²SCAN single point (24 atoms, 96 k-points): 27 s on 4 vCPUs (AMD EPYC).", "Together these used 3.5 vCPU-minutes."]}}